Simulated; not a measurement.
{"formula": "Y2Pt3AuGe4", "space_group": "P-4m2", "property": "orbital make-up of the electronic states", "method": {"name": "r²SCAN, with Löwdin's projections of the states", "program": "our DFT code", "known_error": "In our tests on 61 crystals, our DFT code and VASP agreed within 0.05 eV on a centre and 1 point on a share nine times in ten, but another choice of orbitals often changes a share by 10 to 60% of itself, and typically moves a centre by 0.1 eV, or by 0.3 for an early metal's d and 0.7 for a metal's p."}, "notes": ["Our DFT code projects the states on free atoms' orbitals, made orthogonal by Löwdin's method, and our own script averages over energy, so counts and shares are approximate.", "A shell's centre is the mean energy of the middle 80% of its filled states, over all its element's atoms, and its marks are the means around their 10% and 90% points. Its count includes its share of the bonds, so a formally empty shell has one too.", "Energies are from the Fermi level, and states are counted down to −12 eV, or −17 for Y 4d, Ge 4s and Ge 4p. A shell may have gaps between its marks, so its centre is a mean and needn't be a level. Weight in a distant band can pull a mark far out, and the centre too.", "Densities of states are of both spins, and are converged to about 5%, except beside narrow peaks and in dips. Those at the Fermi level are averaged over about 0.1 eV, so beside a steep edge they take in its tail.", "The rest of the states lies in shells that aren't named, such as most elements' outer s, or in no orbital, as between the atoms. Most metals' empty p shells aren't projected on, so their neighbours' counts and shares take in part of that weight.", "The d shell of Y is wide enough to take in part of the neighbours' states, so its weight in the filled states and at the Fermi level can be too high.", "These states are calculated without spin–orbit coupling, which would split Au 5d and Pt 5d."], "values": {"filled_shells": {"Y 4d": {"electrons_per_atom": 2.1, "centre_eV": -2.68, "lower_mark_eV": -8.2, "upper_mark_eV": -0.3}, "Pt 5d": {"electrons_per_atom": 9.0, "centre_eV": -4.15, "lower_mark_eV": -6.3, "upper_mark_eV": -2.0}, "Au 5d": {"electrons_per_atom": 9.6, "centre_eV": -5.45, "lower_mark_eV": -6.7, "upper_mark_eV": -3.3}, "Ge 4s": {"electrons_per_atom": 1.4, "centre_eV": -9.49, "lower_mark_eV": -11.6, "upper_mark_eV": -2.9}, "Ge 4p": {"electrons_per_atom": 2.9, "centre_eV": -4.1, "lower_mark_eV": -7.2, "upper_mark_eV": -0.8}}, "states_at_the_fermi_level_per_eV_per_atom": 0.43, "mean_states_per_eV_per_atom_in_ranges_from_the_fermi_level": {"−1.5 to 0 eV": 0.49, "−0.3 to 0 eV": 0.43, "0 to 0.3 eV": 0.35, "0 to 1.5 eV": 0.3}, "shares_at_the_fermi_level_percent": {"Y 4d": 30, "Ge 4p": 29, "Pt 5d": 20, "Ge 4s": 9, "Au 5d": 3, "the rest": 8}, "states_at_the_fermi_level_per_eV_per_atom_of_its_element": {"Y 4d": 0.63, "Pt 5d": 0.29, "Au 5d": 0.13, "Ge 4s": 0.1, "Ge 4p": 0.31}}, "structure": {"cell": {"a": 4.308, "c": 10.101}, "sites": [["Y", "2g", 0, 0.5, 0.2505], ["Pt", "1a", 0, 0, 0], ["Pt", "2g", 0, 0.5, 0.6227], ["Au", "1b", 0.5, 0.5, 0], ["Ge", "1c", 0.5, 0.5, 0.5], ["Ge", "1d", 0, 0, 0.5], ["Ge", "2g", 0, 0.5, 0.8617]], "relaxed_in": "r²SCAN", "starting_structure": "a calculated one from the Alexandria database"}, "ground_state": {"method": "r²SCAN", "program": "our DFT code", "energy_above_hull_meV_per_atom": 21, "magnetic_order": "none"}, "notes_on_the_results": {"notes": ["Within 1.5 eV of the Fermi level the density of states, per eV and atom and averaged over about 0.1 eV, is highest (0.64) at −1.25 eV. Within 1.5 eV of the Fermi level it is lowest (0.24) at +1.15 eV."]}, "run_times": {"this_property": ["Our DFT code, r²SCAN single point with density of states (10 atoms, 256 k-points, 1,575-point k-mesh for the density of states): 35 s on 16 vCPUs (AMD EPYC)."]}}